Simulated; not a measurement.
{"property": "binding of a point defect to a dislocation", "host": "AlAs", "host_structure": "zinc-blende", "dislocation": "30° Shockley partial", "burgers_vector": "1/6⟨112⟩, 2.32 Å long", "line": "⟨110⟩", "glide_plane": "{111}", "core": "Al core", "form": "glide set, with its core atoms paired along the line", "defect": "Fe in place of Al", "series": ["Substitutes for Al, and its vacancy, at the 30° Shockley partial (Al core) in AlAs, by defect", "Fe in place of Al at the dislocations of AlAs, by dislocation"], "definition": "The defect's energy in the perfect crystal less that at its best place found at the core, each over the same cell without it, so that a positive value means attraction. The defect is defined by the atoms added and removed, and may take any shape. The main value has the Fermi level at the middle of each method's own gap, and on each side the charge that HSE06 makes stable there, among those found. The cores' own bands keep their filling.", "cell": "A periodic cell of 576 atoms, 16.1 Å long along the line, has two straight dislocations of opposite sign, joined by a ribbon of intrinsic stacking fault. Each lies 19 Å from the nearest other, and the cell was strained to cancel its mean stress, except along the line. The two cores are chemically unlike, and can carry opposite charges, which shifts each one's electrostatic potential. One dislocation takes the defect.", "method": "Plane-wave PAW DFT in our DFT code, at 0 K, with no vibrations or spin–orbit coupling. Every run has a cutoff of 330 eV (the middle of its fade, and below the program's default for many elements), with our DFT code's larger frozen core for As, and Gaussian smearing of 0.01 eV. r²SCAN relaxed the structures, at its own lattice. The values in HSE06 and a dielectric-dependent r²SCAN hybrid (12.1% exact exchange, which is 1/ε∞ in r²SCAN) are single points on those. Each supercell's energy follows our DFT code's search for lower electronic states, magnetic ones included. The reference is a perfect supercell of 576 atoms with the same length along the line. Forces are under 0.02 eV/Å, at the k-point (¼, ¼, ¼). Charged cells have Kumagai and Oba's correction, with r²SCAN's static permittivity (a mean of 10.3), and the two cells are aligned by the potential at the atoms farthest from the cores. A charge counts only where our own test finds its carriers bound to the defect, and not spread through the cell or along a core. A carrier that only a hybrid's own relaxation would trap is missed.", "search": "At the core the learned potential PET-OMat made 62 relaxations, from unlike sites and from random leaps. At each charge of the main search another learned potential relaxed 42 starts. DFT relaxed 21 structures: the lowest of those and some sites picked for their strain or bonding, and at other charges its own lowest. The perfect crystal was searched likewise, with 3 in DFT.", "known_errors": "This kind of calculation missed its small check against measurements. In Si, r²SCAN binds neutral O 44% and neutral B 90% more strongly than measured, and neutral Au 53% more weakly, though measurements average over sites. A weaker check of sites, mostly against images of nitride alloys, passed with 9 of 10: in eight cases in GaN, AlN and diamond (four from one experiment) r²SCAN puts the solute on the observed side of the core, as its size alone would, and in GaN it picks the dislocation that gathers more Al, but not the one that gathers more Mg. Binding energies in other hosts, and the charge levels, are unchecked. In 15 repeats, a cell with 1.8 times the atoms changed r²SCAN's binding by 0.025 eV (3%) on average, and by up to 0.08 eV (20%) for a charged dopant in GaAs. In 5, a longer line changed it by 0.016 eV (1%) on average. In 29 random cases, two searches from different seeds, one twice as wide and neither with exchanges of atoms, gave main values within 0.05 eV in 25. For a vacancy and an interstitial in SiC they differed by 0.6 and 0.7 eV (19 and 66%). In 6 cases the energy at some charge differed by over 0.1 eV, so the other charges and the levels are less sure. On 67 bindings in 14 semiconductors, r²SCAN in VASP differed by 0.024 eV (2%) on average, and at most by 0.18 eV (43%), for Cu in InP. That leaves out five in which VASP ended in another spin state, and those in which it gave no value. In 58 tests of r²SCAN, PBEsol and RPBE on small cells, these settings gave forces within 0.5% of those at 600 eV with the default cores.", "doubts": ["A charged defect's binding here includes the electrostatic potential of a charged line, which depends on the distance to the other core, and in a real crystal on its screening."], "charge": {"at_the_core": 1, "in_the_perfect_crystal": -1}, "binding_energy_eV": {"r²SCAN": 0.65, "HSE06": 0.56, "dielectric-dependent r²SCAN hybrid": 0.63}, "agreement": "All find attraction. They span 0.09 eV, or 15% of their mean size.", "by_charge": {"+3": {"r²SCAN at the core": "3 As at 2.36–2.42 Å, 4.0 μB, but not stable while the clean core is neutral, so the core itself may hold these carriers", "r²SCAN in the perfect crystal": "not calculated"}, "+2": {"r²SCAN at the core": "3 As at 2.37–2.41 Å, 5.0 μB, but not stable while the clean core is neutral, so the core itself may hold these carriers", "r²SCAN in the perfect crystal": "not calculated"}, "+1": {"r²SCAN at the core": "3 As at 2.37–2.41 Å, 4.0 μB", "r²SCAN in the perfect crystal": "leaves holes in a band"}, "0": {"r²SCAN at the core": "3 As + 1 Al at 2.36–2.66 Å, 3.0 μB", "r²SCAN in the perfect crystal": "4 As at 2.44 Å, 5.0 μB", "binding_eV": {"r²SCAN": 0.49, "HSE06": 0.63}}, "−1": {"r²SCAN at the core": "4 As at 2.48–2.51 Å, 4.0 μB", "r²SCAN in the perfect crystal": "4 As at 2.45 Å, 4.0 μB", "binding_eV": {"r²SCAN": 0.1, "HSE06": 0.12}}}, "charge_levels": {"about": "Transitions between the charges that count, in eV above the perfect crystal's valence edge, so with no shallow, hydrogen-like ones. HSE06 has only the charges that r²SCAN makes stable in or near its gap, at the core or in the crystal. The core's are given only within the window in which the clean core stays neutral, as judged by the clean array's bands and by opening a bond to trap two carriers.", "r²SCAN": {"crystal's_gap": 1.81, "in_the_perfect_crystal": {"0/−1": 0.98}, "window": [0.69, 1.4], "at_the_core": {"+1/0": 0.99}, "binding_eV_with_the_Fermi_level_at_the_window's_ends": [0.79, 0.1]}, "HSE06": {"crystal's_gap": 2.09, "in_the_perfect_crystal": {"0/−1": 0.82}, "window": [0.86, 1.83], "at_the_core": {"+1/0": 1.2, "0/−1": 1.34}, "binding_eV_with_the_Fermi_level_at_the_window's_ends": [0.93, 0.12]}}, "by_place": {"about": "r²SCAN's binding at each unlike place that it relaxed, with the charge 0 there and in the perfect crystal.", "columns": ["x from the core's middle (Å)", "y", "the clean site's volume (% over the crystal's)", "nearest atoms", "binding (eV)"], "rows": [[0.1, 0.5, 1.9, "3 As + 1 Al at 2.36–2.66 Å, with 3 μB, for 5 in the crystal", 0.49], [0.2, 0.5, 0.9, "3 As + 1 Al at 2.35–2.68 Å, with 3 μB, for 5 in the crystal", 0.47], [3.3, 0.4, 0.6, "4 As at 2.43–2.46 Å", 0.19], [1.9, -2.9, 4.5, "4 As at 2.45–2.50 Å", 0.1], [-1.0, 3.7, -4.9, "4 As at 2.42–2.45 Å", 0.05], [-9.8, -9.5, 0.1, "4 As at 2.44–2.45 Å", 0.0, "between the dislocations"]]}, "structures_in_r²SCAN": {"about": "Of the main states. Atoms are given in Å from the guest, with z along the line, and at the core y normal to {111}. The crystal's nearest neighbours are 2.46 Å apart. A Löwdin charge depends on its basis, and suits only a comparison of the two places.", "clean_core": {"period_ang": 8.03, "in_8.03_ang_of_line": {"rings_of_3_4_5_or_7_atoms": {"5": 3}, "atoms_without_their_four_usual_neighbours": {"Al bonded to 1 Al and 3 As": 2}}, "shortest_and_longest_bonds_ang": {"Al–As": [2.41, 2.56], "Al–Al": [2.59, 2.59]}, "least_and_greatest_bond_angle_deg": [87, 128]}, "at_the_core": {"ang_from_the_core's_middle": 0.6, "side": "the extra half-plane's (compressed)", "clean_site's_Voronoi_volume_percent_over_the_crystal's": 0.9, "clean_site's_neighbours": {"Al": 1, "As": 3}, "electron's_potential_energy_at_the_clean_site_over_the_far_atoms'_eV": 0.92, "nearest_atoms": "3 As at 2.37–2.41 Å", "ang_off_its_site": 0.35, "host_atoms_that_moved_over_0.3_bonds": 0, "Lowdin_charge_e": 0.99, "moment_added_to_the_cell_muB": 4.0, "guest's_Hirshfeld_moment_muB": 3.42, "charge_correction_eV": 0.08, "atoms": ["Fe 0.00 0.00 0.00", "As 2.09 -1.09 -0.18", "As 0.04 2.34 0.42", "As -2.00 -1.06 0.81", "Al 0.11 -0.02 -3.10", "Al -3.24 -0.26 -1.18", "Al -1.12 3.16 -1.54", "Al 3.15 -0.22 1.97", "Al 2.35 3.10 0.22", "As -2.05 -1.09 -3.17", "Al 3.36 -0.26 -2.11", "Al 1.83 -3.55 -0.45", "Al -1.79 -3.51 1.12", "Al -1.13 3.10 2.45", "As 0.05 2.35 -3.54", "As -3.37 2.20 -1.38", "Al -3.25 -0.25 2.75", "As -0.54 -4.30 -0.82"]}, "in_the_perfect_crystal": {"nearest_atoms": "4 As at 2.45 Å", "ang_off_its_site": 0.01, "host_atoms_that_moved_over_0.3_bonds": 0, "Lowdin_charge_e": 0.98, "moment_added_to_the_cell_muB": 4.0, "guest's_Hirshfeld_moment_muB": 3.38, "charge_correction_eV": 0.07, "atoms": ["Fe 0.00 0.00 0.00", "As 1.17 -0.82 1.99", "As -2.31 -0.80 0.00", "As -0.01 2.45 -0.01", "As 1.16 -0.82 -2.00", "Al 0.02 -0.01 3.98", "Al -2.32 -3.24 -0.01", "Al 2.28 3.27 -0.01", "Al 0.02 -0.01 -3.99", "Al -1.15 3.28 1.97", "Al 1.17 -3.25 2.01", "Al -3.48 -0.01 1.98", "Al 3.46 -0.02 2.01", "Al -3.47 -0.01 -1.99", "Al 1.17 -3.25 -2.02", "Al -1.15 3.28 -1.99", "Al 3.46 -0.02 -2.02"]}}, "run_times": ["r²SCAN relaxation of the host alone in the dipole's cell, with a search for lower electronic states, in our DFT code (576 atoms): 28 s on one H100.", "a search of a defect's sites and shapes, with the learned potential PET-OMat, 2 runs (576 atoms): 157 to 199 s each on 16 vCPUs (AMD EPYC).", "r²SCAN relaxation of the defect in the dipole's cell, with a search for lower electronic states, in our DFT code, 21 runs (576 atoms): 50 to 131 s each on one H100.", "relaxations with a learned potential, and not DFT, 8 runs (576 atoms): 3 to 12 s each on one shared H100.", "r²SCAN relaxation of the host after the guest has left, in the dipole's cell, with a search for lower electronic states, in our DFT code (576 atoms): 43 s on one H100.", "HSE06 single point of the defect in the dipole's cell, with a search for lower electronic states, in our DFT code, 5 runs (576 atoms): 161 to 284 s each on one H100.", "HSE06 single point of the host alone in the dipole's cell, with a search for lower electronic states, in our DFT code (576 atoms): 48 s on one H100.", "r²SCAN relaxation of carriers that the clean core traps, in the dipole's cell, with a search for lower electronic states, in our DFT code, 2 runs (576 atoms): 27 to 141 s each on one H100.", "HSE06 single point of carriers that the clean core traps, in the dipole's cell, with a search for lower electronic states, in our DFT code (576 atoms): 49 s on one H100.", "dielectric-dependent r²SCAN hybrid single point of the defect in the dipole's cell, with a search for lower electronic states, in our DFT code (576 atoms): 219 s on one H100.", "dielectric-dependent r²SCAN hybrid single point of the host alone in the dipole's cell, with a search for lower electronic states, in our DFT code (576 atoms): 67 s on one H100.", "r²SCAN relaxation of the host alone in the perfect supercell, with a search for lower electronic states, in our DFT code (576 atoms): 24 s on one H100.", "r²SCAN relaxation of the defect in the perfect supercell, with a search for lower electronic states, in our DFT code, 3 runs (576 atoms): 72 to 103 s each on one H100.", "HSE06 single point of the defect in the perfect supercell, with a search for lower electronic states, in our DFT code, 2 runs (576 atoms): 329 to 504 s each on one H100.", "HSE06 single point of the host alone in the perfect supercell, with a search for lower electronic states, in our DFT code (576 atoms): 50 s on one H100.", "dielectric-dependent r²SCAN hybrid single point of the defect in the perfect supercell, with a search for lower electronic states, in our DFT code (576 atoms): 382 s on one H100.", "dielectric-dependent r²SCAN hybrid single point of the host alone in the perfect supercell, with a search for lower electronic states, in our DFT code (576 atoms): 72 s on one H100."]}